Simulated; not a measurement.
{"formula": "Zr2FeZn", "space_group": "P4/mmm", "property": "electric field gradients and quadrupole couplings", "method": {"name": "r²SCAN", "program": "dft", "known_error": "In our tests on 74 crystals, none a known magnet or with a U, 83 quadrupole couplings lay typically 10% from the measured ones, but small ones can be far off, and in four salts with nearly degenerate d orbitals Fe's Mössbauer splittings were mostly 1.6 to 3 times too large."}, "notes": ["The gradients are for atoms at rest. Vzz is the tensor's principal value of largest size. A coupling is the size of eQVzz/h, for the isotope's tabulated quadrupole moment Q (Stone, IAEA, INDC(NDS)-0833, 2021).", "The gradients are those of the magnetic state, whose order, uneven filling of the orbitals or slight distortion can give a site a gradient or an asymmetry that the structure's symmetry forbids. Where it makes a site's atoms differ, the largest is given. An NQR line leaves out the hyperfine field of that order, which would split it.", "The remaining notes are on the crystal's structure and ground state.", "r²SCAN puts the magnetic metals Cr, Fe and Co too low in energy beside many of their compounds, so one that has been made can seem unstable, most of all where that element is among its competing phases.", "r²SCAN can give a metal moments that are too large, or that the real one lacks, and can choose the wrong order."], "caution": "Some of these results are doubtful; see the notes after them.", "values": {"sites": {"Zr": {"Vzz_1e21_V_per_m2": 4.64, "asymmetry": 0.38, "isotope": "91Zr", "quadrupole_coupling_size_MHz": 19.8, "highest_NQR_line_MHz": 5.77}, "Fe": {"Vzz_1e21_V_per_m2": -0.22, "asymmetry": 0.0}, "Zn": {"Vzz_1e21_V_per_m2": 0.0}}}, "structure": {"cell": {"a": 4.6, "c": 3.34}, "sites": [["Zr", "2e", 0, 0.5, 0.5], ["Fe", "1a", 0, 0, 0], ["Zn", "1c", 0.5, 0.5, 0]], "relaxed_in": "r²SCAN", "starting_structure": "a calculated one from the Alexandria database"}, "ground_state": {"method": "r²SCAN", "program": "dft", "energy_above_hull_meV_per_atom": 82, "magnetic_order": "ferrimagnetic"}, "notes_on_the_results": {"notes": ["At Zn, Vzz is under 0.005 in size, and is counted as zero.", "At Zr and Fe, a coarser mesh of k-points may change the gradient by up to a quarter, or by 0.04 × 10²¹ V/m² where it is small."]}, "run_times": {"this_property": ["r²SCAN single point with electric field gradients, 2 runs (4 atoms, spin-polarised): 49 s (5,408 k-points) and 1.8 min (13,872 k-points) on 16 vCPUs (Intel Xeon)."]}}